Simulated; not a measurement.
{"formula": "Bi2CuMnSe5", "space_group": "Cmc2_1", "property": "band gap", "method": {"name": "HSE06, without phonons or spin–orbit coupling", "program": "dft", "known_error": "In our tests HSE06 and r²SCAN disagreed on which magnets are half-metals, as on Co₂MnSi and Co₂FeSi, and we have no test of one spin's gap against measurement."}, "notes": ["HSE06 exaggerates a metal's splitting of the spins, and can make a half-metal of one that really has no such gap, or no moments.", "The calculation keeps the crystal's symmetry, so it could miss a gap that needs orbitals or charges to order, or atoms to pair.", "The remaining notes are on the crystal's structure and ground state.", "Without a U, r²SCAN+rVV10 can turn an insulating sulfide or selenide with moments into a metal, as r²SCAN did GaV₄S₈ in our tests, though most such metals had no gap in HSE06 either.", "r²SCAN+rVV10 can give a metal moments that are too large, or that the real one lacks, and can choose the wrong order."], "values": {"band_gap_eV": 0.0, "gap_of_one_spin_eV": 1.46}, "structure": {"cell": {"a": 3.949, "b": 17.883, "c": 12.125}, "sites": [["Bi", "4a", 0, 0.1004, 0], ["Bi", "4a", 0, 0.1354, 0.3954], ["Cu", "4a", 0, 0.4179, 0.1873], ["Mn", "4a", 0, 0.1996, 0.7298], ["Se", "4a", 0, 0.0496, 0.7842], ["Se", "4a", 0, 0.2907, 0.3791], ["Se", "4a", 0, 0.3006, 0.0883], ["Se", "4a", 0, 0.3486, 0.7344], ["Se", "4a", 0, 0.4913, 0.0206]], "relaxed_in": "r²SCAN+rVV10", "starting_structure": "a calculated one from the Alexandria database"}, "ground_state": {"method": "r²SCAN+rVV10", "program": "dft", "energy_above_hull_meV_per_atom": 65, "band_gap_eV": 0.0, "band_gap_with_spin_orbit_eV": 0.0, "magnetic_order": "ferromagnetic"}, "notes_on_the_results": {"notes": ["It is a half-metal in HSE06: the minority spin has a gap of 1.46 eV, with the Fermi level about 0.3 eV above the gap's lower edge.", "In r²SCAN+rVV10 it is a half-metal too."]}, "run_times": {"this_property": ["HSE06 single point with band energies, 2 runs (18 atoms, 60 k-points, bands at 11 k-points, spin-polarised): 3.9 to 6.2 min each on 32 vCPUs (Intel Xeon).", "PBEsol+U single point, 2 runs (18 atoms, 10 k-points, spin-polarised): 33 to 38 s each on 4 vCPUs (Intel Xeon).", "PBEsol+U search for the lowest filling of the orbitals (18 atoms, 10 k-points, spin-polarised, light settings): 76 s on 4 vCPUs (Intel Xeon).", "Together these used 5.5 vCPU-hours."]}}